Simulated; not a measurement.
{"formula": "Ba6As2P", "space_group": "P2_1/c", "property": "relaxed structure and formation energy", "method": {"name": "r²SCAN+rVV10", "program": "dft", "known_error": "On compounds with a large volume per atom in our tests, it missed measured formation enthalpies by 0.06 eV per atom and volumes by 1.7% on average. Its competing phases and elements may have used any of our builds. Put on one zero, their energies agreed within 0.13 meV per atom in nine of ten, but about one magnetic run in fifty ended in another state."}, "notes": ["A learned potential took the relaxation's first steps, and DFT finished it. No distortion of lower symmetry was looked for, except any that an order of spins or orbitals brings, so the crystal may be unstable against one.", "A label such as Ba1 counts that element's sites, in the structure's order.", "The formation energy is relative to bcc Ba, grey As and black P (measured enthalpies usually start from red P or else from white P, which lies higher).", "Our list of phases has no other structure of this formula, so none was compared."], "caution": "Some of these results are doubtful; see the notes after them.", "values": {"formation_energy_eV_per_atom": -1.061, "energy_above_hull_meV_per_atom": 55, "cohesive_energy_eV_per_atom": 3.62, "band_gap_eV": 0.0, "states_at_fermi_level_per_eV_per_atom": 0.17, "unenhanced_sommerfeld_coefficient_mJ_per_K2_per_mol_of_atoms": 0.41, "density_g_per_cm3": 4.24, "volume_Å3_per_atom": 43.71, "magnetic_order": "antiferromagnetic", "kind_of_order_is_decided_in_this_method": true, "net_moment_μB_per_formula_unit": 0.0, "dimensions_of_bonding": 3, "is_polar": false, "nearest_neighbours_Å": {"Ba–P": 3.06, "Ba–As": 3.25}, "neighbours": {"Ba1": "1 P at 3.06 Å and 2 As at 3.31 and 3.37 Å [BaPAs₂, with angles of 95, 101 and 157°]", "Ba2": "2 As at 3.25 and 3.30 Å and 1 P at 3.27 Å [BaAs₂P, with angles of 96, 106 and 132°]", "Ba3": "1 P at 3.20 Å and 3 As (1 at 3.27, 1 at 3.57 and 1 at 3.64 Å) [BaPAs₃, with angles of 89 to 163°]", "As": "7 Ba at 3.25 to 3.64 Å", "P": "6 Ba (2 at 3.06, 2 at 3.20 and 2 at 3.27 Å) [PBa₆ octahedron, angles 83 to 97°]"}, "lowest_mixture_of_other_formulas": [{"formula": "Ba5As3", "space_group": "P6_3/mcm", "share_of_atoms": 0.593, "formation_energy_eV_per_atom": -1.288, "structure_is_from": "the Materials Project"}, {"formula": "Ba5P3", "space_group": "P6_3/mcm", "share_of_atoms": 0.296, "formation_energy_eV_per_atom": -1.191, "structure_is_by_analogy": true}, {"formula": "Ba", "share_of_atoms": 0.111}], "energy_above_that_mixture_meV_per_atom": 55}, "structure": {"cell": {"a": 8.089, "b": 8.237, "c": 13.231, "beta": 116.83}, "sites": [["Ba", "4e", 0.0425, 0.1079, 0.2318], ["Ba", "4e", 0.287, 0.6952, 0.0999], ["Ba", "4e", 0.3741, 0.1971, 0.0597], ["As", "4e", 0.3381, 0.0872, 0.7892], ["P", "2a", 0, 0, 0]], "relaxed_in": "r²SCAN+rVV10", "before_relaxation": {"source": "a calculated one from the Alexandria database", "space_group": "P2_1/c", "cell": {"a": 7.941, "b": 8.484, "c": 13.699, "beta": 118.54}, "sites": [["Ba", "4e", 0.0617, 0.0786, 0.236], ["Ba", "4e", 0.2744, 0.6908, 0.0924], ["Ba", "4e", 0.3845, 0.1908, 0.069], ["As", "4e", 0.3325, 0.0979, 0.776], ["P", "2a", 0, 0, 0]]}}, "notes_on_the_results": {"notes": ["The hull is built from a list of measured and predicted phases of these elements, in the same method. Most of those were relaxed by a learned potential and then loosely by DFT, which in a few left the potential's cell as it was. Unlike the crystal, the competing phases and elements weren't searched for opposed orders of spins that no one atom holds, which could lower some of them.", "The states at the Fermi level are averaged over about 0.1 eV. Its bands overlap so little that this average may be what gives it most of them, so they and the Sommerfeld coefficient are only rough.", "Through their 2 As and 1 P, Ba1 and Ba2 each share edges with 2 Ba, and corners with 13 Ba (Ba–As/P–Ba 75 to 180°). Through its 3 As and 1 P, Ba3 shares edges with 5 Ba, and corners with 13 Ba (Ba–As/P–Ba 75 to 180°).", "Each spin is spread over several atoms or lies between them. The spin density's absolute value adds up to 1.59 μB per formula unit, and the moments within atomic spheres, without their signs, to 0.05. The state that counts as parallel spins has a net moment of 1.00 μB per formula unit, though part of that state's own spin density is opposed, so that its absolute value adds up to 1.72. DFT often gives a metal weak moments that the real one lacks, so this one's may not be real.", "Any gap is under 0.05 eV, as the valence and conduction bands touch or nearly do.", "Its bands, in r²SCAN+rVV10, touch or overlap only slightly, and that functional can close a real gap."]}, "run_times": {"relaxation_and_ground_state": ["The learned potential PET-MAD, first guess at the structure, which DFT may not use (18 atoms): 13 s on 4 vCPUs (Intel Xeon).", "r²SCAN+rVV10 single point, 10 runs: from 13 s (18 atoms, 12 k-points, spin-polarised) to 1.7 min (18 atoms, 48 k-points, spin-polarised, light settings) on 16 vCPUs (Intel Xeon), summing to 8.4 min.", "r²SCAN+rVV10 relaxation, 4 runs (18 atoms): from 35 s (48 k-points, 7 steps) to 5.3 min (60 k-points, spin-polarised, 11 steps) on 16 vCPUs (Intel Xeon), summing to 8.7 min.", "r²SCAN+rVV10 single point, 26 runs (spin-polarised): from 17 s (18 atoms, 24 k-points, light settings) to 6.2 min (36 atoms, 12 k-points, light settings) on 16 vCPUs (Intel Xeon), summing to 42 min.", "r²SCAN+rVV10 relaxation (18 atoms, 120 k-points, spin-polarised, 5 steps): 8.0 min on 16 vCPUs (Intel Xeon).", "r²SCAN+rVV10 single point with band energies, 3 runs (18 atoms, 120 k-points, spin-polarised): from 2.0 min (bands at 17 k-points) to 4.8 min (bands at 196 k-points) on 16 vCPUs (Intel Xeon), summing to 9.3 min.", "Together these used 20 vCPU-hours."]}}